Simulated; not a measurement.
{"formula": "Ca4Bi2O", "space_group": "I4/mmm", "property": "thermal expansion", "method": {"name": "the quasi-harmonic approximation to first order (Grüneisen's relation), by finite displacements in r²SCAN+rVV10", "program": "The DFT code for the forces and stresses, with our own scripts for the phonons and their sums", "known_error": "In our test of r²SCAN on 31 insulators without moments, mostly simple and all bonded in three dimensions, which left out unsettled results, the mean coefficient near 300 K was typically 9% from the measured one, and nine in ten were within 20%."}, "notes": ["Wavevectors q are in the reciprocal axes of the conventional cell.", "The vibrations are calculated without spin–orbit coupling, which can shift them with such heavy atoms.", "The remaining notes are on the crystal's structure and ground state.", "Without spin–orbit coupling, the gap in r²SCAN+rVV10 of a compound of Pb, Bi or Po can be far wider than the real one, as it is in PbTe and Bi₂Te₃.", "With spin–orbit coupling a gap in r²SCAN+rVV10 is usually too narrow, so it needn't be nearer the real one than the gap without."], "caution": "Some of these results are doubtful; see the notes after them.", "structure": {"cell": {"a": 4.715, "c": 16.432}, "sites": [["Ca", "4c", 0, 0.5, 0], ["Ca", "4e", 0, 0, 0.1632], ["Bi", "4e", 0, 0, 0.3594], ["O", "2a", 0, 0, 0]], "relaxed_in": "r²SCAN+rVV10", "starting_structure": "a calculated one from the Materials Project"}, "values": {"mean_linear_expansion_at_300_K_1e-6_per_K": null}, "ground_state": {"method": "r²SCAN+rVV10", "program": "dft", "energy_above_hull_meV_per_atom": 0, "magnetic_order": "none"}, "notes_on_the_results": {"notes": ["The expansion isn't settled, since at the wavevectors that were sampled some modes change so steeply with strain that by 300 K the terms which this first-order theory leaves out are large. The mode most at fault lies at 41 cm⁻¹, with 44% of its kinetic energy on Bi, and has a Grüneisen parameter of 22.9. Taken at face value it gives a mean linear coefficient of 25.0 × 10⁻⁶/K. The numbers that follow may be far off, and aren't counted as results. The phonons are frozen waves at 2 special wavevectors, in supercells of up to 28 atoms, with the crystal pulled and pushed by up to 0.8%. The wavevectors were chosen by the learned potentials PET-OMAD and PET-MAD, which give 25.0 and 22.2 × 10⁻⁶/K for the mean coefficient, on structures that the potentials relaxed and DFT didn't.", "At 300 K the mean linear coefficient is 25.0 × 10⁻⁶/K: −0.3 across c and 75.6 along c. The mean coefficient is 20.4 at 100 K and 24.0 at 200 K. By 400 K its length along an axis has changed by over 1.7%, beyond which this first-order theory isn't trusted. At face value, and if the crystal stays solid, it gives 25.4 at 400 K, 25.6 at 500 K, 25.8 at 700 K, 25.9 at 1000 K, 25.9 at 1300 K and an average of 25.7 from 300 to 1000 K, which isn't counted as a result. The modes and the stiffness are kept as at 0 K, so above 300 K a real crystal's coefficient usually rises further than these do.", "At 300 K the coefficient is the mean Grüneisen parameter, 2.53, times the heat capacity, 1.48 J/(K cm³), over three times the bulk modulus, 50.0 GPa by Reuss's bound, all at the volume that zero-point motion gives at 0 K. The first two multiply to the thermal pressure coefficient, by which the pressure rises at fixed volume: 3.75 MPa/K. The full quasi-harmonic approximation, which lets the crystal soften as it swells, runs away by 300 K. Here the full approximation takes each frequency as a straight line in the strain. In our test on seven cubic crystals, a fifth to a third of its rise over the first-order value came from that simplification.", "The lowest third of the modes, at 69 cm⁻¹ on average and with 78% of their kinetic energy on Bi, have a Grüneisen parameter of 4.36, and add 15.1 × 10⁻⁶/K to the mean coefficient. For the middle third (142 cm⁻¹, 89% on Ca) those are 1.78 and 6.0, and for the highest (268 cm⁻¹, 66% on Ca) 1.27 and 3.8. Each parameter may be off by 0.4 or more. No mode at these wavevectors has a negative Grüneisen parameter.", "If the cell were held, the thermal pressure would grow by 1.97 across c and 6.64 along c, in MPa/K. The compliances that turn that into strain, at the volume of 0 K, are S₁₁ + S₁₂ = 8.85, S₁₃ = −2.67 and S₃₃ = 13.0 per TPa.", "Zero-point motion changes the static crystal's volume by +0.63%, and warming to 300 K by a further +1.81%, which makes 26.73 Å³ per atom. That takes the bulk modulus from the static crystal's 51.2 GPa to 46.0. The heat capacity at 300 K is 23.4 J/(K·mol of atoms) at constant volume, and 24.8 at constant pressure.", "The calculated modes' frequencies follow, in cm⁻¹ at the volume of 0 K, with each one's Grüneisen parameter under an even pressure in brackets. At q = (1/4, 1/4, 1/2), which stands for 50.0% of the zone: 40 (16), 56 (0.89), 59 (2.28), 69 (0.65), 78 (1.30), 83 (1.18), 104 (4.44), 120 (2.10), 126 (1.63), 134 (1.85), 141 (2.22), 143 (1.48), 152 (2.09), 175 (1.22), 183 (1.19), 206 (1.61), 219 (1.06), 254 (0.55), 280 (0.98), 354 (1.82), 379 (1.74). At q = (1/4, 1/4, 0), which stands for 50.0% of the zone: 38 (25), 53 (1.06), 53 (0.77), 70 (0.60), 78 (1.32), 84 (1.02), 96 (4.63), 130 (1.59), 130 (1.79), 132 (1.97), 138 (2.40), 140 (1.37), 151 (1.90), 168 (1.31), 184 (1.23), 206 (1.60), 219 (1.06), 256 (0.53), 281 (0.99), 353 (1.83), 380 (1.73).", "In DFT the crystal has no imaginary mode at the wavevectors that were calculated for these numbers, near the volume that zero-point motion gives it. It is stable throughout the zone in the learned potentials PET-OMAD and PET-MAD, on structures that the potentials relaxed and DFT didn't. But in the learned potential PET-OMat, which relaxes the structure in place of DFT, the crystal has an imaginary mode of 25i cm⁻¹ at rest or under a slight strain. None of the distortions that DFT tried, frozen in with nothing relaxed, lowers its energy noticeably. If it has a very soft mode after all, so few wavevectors miss what that adds. Left out are defects, melting and other changes of phase, and any anharmonicity beyond the modes' shift with strain.", "A separate calculation of its harmonic spectrum, by frozen waves, found no imaginary mode at its own wavevectors."]}, "run_times": {"this_property": ["The learned potential PET-OMAD, relaxation, and quasi-harmonic phonons in supercells (7-atom unit cell): 1.7 min on 4 vCPUs (AMD EPYC).", "The learned potential PET-MAD, relaxation, and quasi-harmonic phonons in supercells (7-atom unit cell): 2.4 min on 4 vCPUs (AMD EPYC).", "The learned potential PET-OMat, relaxation, and quasi-harmonic phonons in supercells (7-atom unit cell): 95 s on 4 vCPUs (AMD EPYC).", "The learned potential PET-MAD, search for soft phonons and shears in small supercells, with nothing relaxed (7-atom unit cell, 9 irreducible q-points): 37 s on 4 vCPUs (AMD EPYC).", "The learned potential PET-OMat, search for soft phonons and shears in small supercells, with nothing relaxed (7-atom unit cell, 9 irreducible q-points): 30 s on 4 vCPUs (AMD EPYC).", "r²SCAN+rVV10 single point, 19 runs: from 9 s (7 atoms, 147 k-points) to 25 s (21 atoms, 81 k-points) on 4 vCPUs, summing to 4.8 min.", "r²SCAN+rVV10 single point, 47 runs: from 8 s (14 atoms, 108 k-points) to 60 s (28 atoms, 36 k-points) on 16 vCPUs, summing to 29 min.", "Together these used 8.5 vCPU-hours."]}}